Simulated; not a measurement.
{"formula": "PdGeSe4", "space_group": "P2/m", "property": "electronic permittivity and Born charges", "method": {"name": "HSE06 perturbation theory, with the ions held, on the structure from r²SCAN+rVV10", "program": "dft", "known_error": "In our tests of HSE06 on 19 crystals without moments, the electronic permittivity was typically 2% from the measured one, and at worst 35% too low."}, "notes": ["HSE06, or a U, can also open a gap in a crystal that is really a metal, and an insulator's response then doesn't apply to it.", "The structure's stability wasn't tested in HSE06."], "caution": "Some of these results are doubtful; see the notes after them.", "structure": {"cell": {"a": 6.262, "b": 3.628, "c": 6.294, "beta": 108.81}, "sites": [["Pd", "1a", 0, 0, 0], ["Ge", "1e", 0.5, 0.5, 0], ["Se", "2m", 0.2494, 0, 0.7573], ["Se", "2n", 0.2402, 0.5, 0.232]], "relaxed_in": "r²SCAN+rVV10", "starting_structure": "a calculated one from the Alexandria database"}, "values": {"electronic_permittivity": null, "refractive_index": null, "principal_refractive_indices": null, "birefringence": null, "reflectance_below_the_gap": null, "electronic_polarisability_Å3_per_formula_unit": null, "electronic_permittivity_tensor": null, "born_charges_e": null}, "ground_state": {"method": "r²SCAN+rVV10", "program": "dft", "energy_above_hull_meV_per_atom": 40, "magnetic_order": "none"}, "notes_on_the_results": {"notes": ["The numbers that follow are only as calculated, and are too unsure to count as results. The response to a field didn't converge with the k-points of our usual mesh, and no finer one was run.", "Electronic permittivity ε∞, with the ions held: 15.65 along b, and from 7.42 to 13.76 in the plane of a and c, with a mean of 12.27. Well below the gap and above the vibrations, the mean gives a refractive index of 3.504, and the birefringence is 1.232. Light that passes straight through the layers has indices of 3.709 and 3.956, which differ by 0.247.", "Born charges in e, as means over directions: Pd +0.83 (principal values −0.21, +0.18 and +2.52), Ge +4.10 (principal values +0.86, +5.01 and +6.44), Se1 −1.51 (principal values −2.62, −1.53 and −0.37), Se2 −0.96 (principal values −2.23, −1.05 and +0.40).", "The crystal has no gap in r²SCAN+rVV10, and a separate run found one of 0.22 eV in HSE06.", "Where the gap without exact exchange is narrow or closed, as it is here, HSE06's electronic permittivity can be far off.", "The remaining notes are on the crystal's structure and ground state.", "The ground state's bands, in r²SCAN+rVV10, touch or overlap only slightly, and that functional can close a real gap."]}, "run_times": {"this_property": ["HSE06 single point (6 atoms, 54 k-points): 11 s on 16 vCPUs (AMD EPYC).", "HSE06 DFPT permittivity and Born charges with their ground state (6 atoms, 54 k-points): 11 min on 16 vCPUs (Intel Xeon).", "Together these used 3.0 vCPU-hours."]}}